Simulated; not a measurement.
{"formula": "Rb2ZrI4Br2", "space_group": "I4/mmm", "property": "refractive index and optical absorption", "method": {"name": "r²SCAN+rVV10 by independent particles, moved to HSE06's gap, without excitons, local fields, phonons or spin–orbit coupling", "program": "dft", "known_error": "In our tests on 54 crystals with direct gaps over 1.2 eV, it missed the refractive index measured below the gap by 3% on average, while Abbe numbers were about a quarter too high, and absorption near the edge was often only half the measured."}, "notes": ["If p, d or f levels of I form a band edge, spin–orbit coupling mixes them, which can brighten a weak or forbidden transition, though not one that parity forbids, and can shrink the spread between polarisations.", "The onsets share the error of HSE06's gap. In our tests on 150 semiconductors to which it gave 1 to 4 eV, HSE06 missed the measured gap by 0.3 eV on average, and was up to about 1 eV too narrow in ionic ones.", "The remaining notes are on the crystal's structure and ground state.", "The gap of a halide in r²SCAN+rVV10 is typically 25 to 35% too narrow, by our tests.", "With spin–orbit coupling a gap in r²SCAN+rVV10 is usually too narrow, so it needn't be nearer the real one than the gap without."], "caution": "Some of these results are doubtful; see the notes after them.", "structure": {"cell": {"a": 8.174, "c": 10.544}, "sites": [["Rb", "4d", 0, 0.5, 0.25], ["Zr", "2a", 0, 0, 0], ["I", "8h", 0.249, 0.249, 0], ["Br", "4e", 0, 0, 0.246]], "relaxed_in": "r²SCAN+rVV10", "starting_structure": "a calculated one, made by putting other elements into a structure from the Materials Project or the Crystallography Open Database and relaxing it with the learned potential PET-OMat"}, "values": {"refractive_index_at_long_wavelengths": 2.06, "electronic_permittivity": 4.24, "refractive_index_at_589_nm": 2.21, "refractive_index_at_589_nm_by_polarisation": {"across c": 2.24, "along c": 2.14}, "birefringence_at_long_wavelengths": 0.057, "birefringence_at_589_nm": 0.097, "abbe_number": null, "onset_of_direct_absorption_at_1_per_μm_eV": 2.91, "onset_above_band_gap_eV": 0.26, "onset_of_direct_absorption_at_10_per_μm_eV": 3.08, "direct_absorption_at_589_nm_per_μm": 0, "efficiency_of_an_ideal_solar_cell_0.5_μm_thick_by_direct_absorption_percent": 6.1}, "ground_state": {"method": "r²SCAN+rVV10", "program": "dft", "energy_above_hull_meV_per_atom": 8, "magnetic_order": "none"}, "notes_on_the_results": {"notes": ["Every transition is moved up by 0.60 eV, which makes the least direct gap 2.65 eV, as in HSE06. That is also its band gap.", "The transition across r²SCAN+rVV10's least direct gap, at Γ, is forbidden or nearly so: its Kane energy 2|p|²/m is under 0.01 eV. The first transition at that point whose mean Kane energy is 1 eV or more lies 0.27 eV higher.", "Some polarisation reaches 1 per μm at 2.88 eV, and at 3.17 eV all of them do, a spread of 0.28 eV. By axis, it is first reached at 2.88 eV across c and 3.17 eV along c.", "Up to 10 eV, the mean ε₂, smoothed by 0.1 eV, has peaks of 3.4 at 3.2 eV, 4.8 at 3.7 eV, 3.3 at 5.3 eV and 5.3 at 7.9 eV.", "The mean index rises by 0.1663 from 656 to 486 nm, for an Abbe number of 7.3, which doesn't count, since the crystal absorbs at or near those wavelengths.", "Sunlight (AM1.5G) offers 4.5 mA/cm² above the band gap of 2.65 eV, of which a film 500 nm thick on a mirror, with no reflection at its front, absorbs 2.8. With only the radiative loss of a perfect absorber with that gap, a film's efficiency would be 6.1%.", "Spin–orbit coupling, which is left out, narrows the least direct gap by 0.16 eV, and may move the onsets by as much.", "The remaining notes are on the crystal's structure and ground state.", "Another structure of this formula, one from Alexandria in space group C2/m, lies 6 meV per atom below the crystal."]}, "run_times": {"this_property": ["HSE06 single point with band energies (9 atoms, 3×3×3 k-mesh, bands at 6 k-points): 15 s on 16 vCPUs (AMD EPYC).", "r²SCAN+rVV10 single point with independent-particle optics (9 atoms, 75 k-points, 121 bands, k·p interpolation between the k-points): 27 s on 4 vCPUs (AMD EPYC).", "r²SCAN+rVV10 single point with independent-particle optics (9 atoms, 75 k-points, 1 k-point for the optics, 25 empty bands): 24 s on 4 vCPUs (AMD EPYC).", "Together these used 7.4 vCPU-minutes."]}}